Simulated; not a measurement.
{"formula": "Sr7HfN6", "space_group": "Pbcn", "property": "effective masses", "method": {"name": "r²SCAN without spin–orbit coupling or phonons, as the bare bands' conductivity masses, averaged over each edge's carriers at 300 K", "program": "The DFT code and BoltzTraP2 26.3.1", "known_error": "We have no test on bands as narrow as its holes', whose masses depend strongly on the functional, and whose real carriers often hop as small polarons, while in our tests the electrons' masses of 12 semiconductors were 8% off HSE06's."}, "notes": ["A carrier's mass is the harmonic mean over directions.", "The distance to the next band is the least at one k-point, among the states within 0.1 eV of the edge.", "A density-of-states mass gives the effective density of states at 300 K, and can lie under the conductivity mass where a band isn't parabolic.", "The remaining notes are on the crystal's structure and ground state.", "The gap in r²SCAN is typically 20 to 30% too narrow, by our tests."], "structure": {"cell": {"a": 12.004, "b": 6.739, "c": 13.922}, "sites": [["Sr", "4c", 0, 0.0406, 0.25], ["Sr", "8d", 0.0377, 0.2279, 0.5148], ["Sr", "8d", 0.2151, 0.3906, 0.1153], ["Sr", "8d", 0.2338, 0.3392, 0.8707], ["Hf", "4c", 0, 0.5429, 0.25], ["N", "8d", 0.0743, 0.3592, 0.3482], ["N", "8d", 0.1236, 0.2725, 0.6959], ["N", "8d", 0.162, 0.0945, 0.995]], "relaxed_in": "r²SCAN", "starting_structure": "a calculated one from the Materials Project"}, "values": {"electron_mass_mₑ": 0.41, "electron_masses_by_direction_mₑ": {"along c": 0.39, "along b": 0.4, "along a": 0.44}, "electron_density_of_states_mass_mₑ": 0.4, "effective_density_of_conduction_states_at_300_K_per_cm3": 6.3e+18, "conduction_bottom_at": "Γ", "distance_to_the_next_conduction_band_eV": 0.66, "hole_mass_mₑ": 7.9, "hole_masses_by_direction_mₑ": {"along a": 5.5, "along c": 8.9, "along b": 12}, "hole_density_of_states_mass_mₑ": 6.9, "effective_density_of_valence_states_at_300_K_per_cm3": 4.5e+20, "valence_top_at": "Γ", "distance_to_the_next_valence_band_eV": 0.0}, "ground_state": {"method": "r²SCAN", "program": "dft", "energy_above_hull_meV_per_atom": 25, "magnetic_order": "none"}, "run_times": {"this_property": ["r²SCAN single point with band energies, 7 runs (56 atoms, 8 k-points): from 16 s (bands at 1 k-point) to 5.2 min (bands at 320 k-points) on 16 vCPUs, summing to 14 min.", "BoltzTraP2, band interpolation and Boltzmann transport (56 atoms, 28 bands, 237 irreducible k-points): 11 s on 4 vCPUs (AMD EPYC).", "Together these used 3.6 vCPU-hours."]}}